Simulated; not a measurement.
{"formula": "MgMoN2", "space_group": "P6_3/mmc", "property": "core-level shift in X-ray photoemission", "of": {"line": "N 1s", "reference": "TiN, in space group 225"}, "method": {"name": "r²SCAN without spin–orbit coupling, with a core electron taken out of one atom in a supercell of 72 atoms, and the valence electrons relaxed (ΔSCF). Our own script subtracts the reference crystal's result", "program": "VASP 6.6.1, with our DFT code and pydefect 0.10.1 for a charged supercell's images", "known_error": "In our tests on 31 lines of mostly covalent crystals with a gap and no oxygen or halogen, it missed the measured shifts by 0.3 eV on average, usually too high, and by about 0.9 in diamond, AlN and ZnS, while in ionic oxides most shifts were about 1 eV too high."}, "notes": ["The hole leaves the supercell charged. The screening part includes a correction of +0.18 eV for its periodic images, with the electrons' permittivity of 6.3 to 13.6 that our DFT code gives in r²SCAN.", "Counted from the valence band's top, as the known error's measurements of such crystals are too, a shift tells as much of that top as of the atom's charge. Counted from the Fermi level, as most spectra are, the line would lie higher by up to that top's real distance from the conduction band. The top is r²SCAN's, whose error differs between kinds of state, so a small shift between two crystals with unlike tops may be the functional's.", "A positive shift is a higher binding energy than the reference's. The initial-state part is from the level's depth in the ground state, and the screening part is positive where the hole is screened less well than in the reference. Satellites, vibrations and surfaces are left out.", "The level's depth is from the crystal's own cell, and the screening part from two runs of the supercell with the same settings, with the hole and without. There the hole's atom is a species of its own, and the others may have softer PAW files.", "The reference was calculated at its measured structure."], "structure": {"cell": {"a": 2.909, "c": 10.527}, "sites": [["Mg", "2a", 0, 0, 0], ["Mo", "2c", "1/3", "2/3", 0.25], ["N", "4f", "1/3", "2/3", 0.6275]], "relaxed_in": "r²SCAN", "starting_structure": "a measured one from the Crystallography Open Database"}, "values": {"binding_energy_from_the_valence_band_top_eV": 397.14, "binding_energy_shift_eV": -0.03, "initial_state_part_eV": -0.43, "screening_part_eV": 0.4, "counted_from": "the valence band's top", "reference_counted_from": "the Fermi level"}, "ground_state": {"method": "r²SCAN", "program": "our DFT code", "energy_above_hull_meV_per_atom": 0, "magnetic_order": "none"}, "notes_on_the_results": {"notes": ["The remaining notes are on the crystal's structure and ground state.", "At its size, the gap in r²SCAN is typically 20 to 40% too narrow, by our tests, and can be under half the real one."]}, "run_times": {"this_property": ["Our DFT code, r²SCAN DFPT permittivity and Born charges with their ground state (8 atoms, 576 k-points, 576-point k-mesh for the field's response in a reduced basis): 43 s on 16 vCPUs (AMD EPYC).", "pydefect, image-charge correction: 2 s on 4 vCPUs (AMD EPYC).", "Its runs, timed or not, include those on its reference."]}}